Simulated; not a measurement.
{"formula": "C13H21BrMgO", "space_group": "P-1", "property": "band gap", "method": {"name": "HSE06, without phonons or spin–orbit coupling, but for the values that name the coupling", "program": "dft", "known_error": "In our tests on crystals of molecules or rare-gas atoms, HSE06's gap was 2 to 4.6 eV narrower than our G₀W₀'s and 3.8 narrower than one measured band gap, though 0.3 above one edge of absorption."}, "notes": ["HSE06's band edges were sought on its k-mesh, at points where the ground state's bands lie at or near their edges, and where its own levels pointed to a narrower gap. So a place that symmetry doesn't fix is usually taken from those bands, and is only rough.", "Coordinates of k are in the reciprocal axes of the conventional cell."], "caution": "The crystal's structure or ground state is in some doubt; see the notes after the results.", "values": {"band_gap_eV": 5.1, "gap_type": "indirect, but nearly direct", "valence_top_at": "Γ", "conduction_bottom_at": "near k = (0.17, −0.33, 0.17)", "least_direct_gap_eV": 5.12, "least_direct_gap_at": "near k = (0.12, −0.24, 0.23)", "band_gap_with_spin_orbit_eV": 5.1}, "structure": {"cell": {"a": 7.532, "b": 8.438, "c": 12.224, "alpha": 86.28, "beta": 81.87, "gamma": 63.23}, "sites": [["Mg", "2i", 0.0626, 0.4224, 0.3604], ["H", "2i", -0.0004, 0.5504, 0.0975], ["H", "2i", 0.0474, 0.701, 0.8408], ["H", "2i", 0.0642, 0.9765, 0.7573], ["H", "2i", 0.0709, 0.0959, 0.3164], ["H", "2i", 0.0984, 0.649, 0.1785], ["H", "2i", 0.1784, 0.863, 0.6314], ["H", "2i", 0.1779, 0.6206, 0.0349], ["H", "2i", 0.1975, 0.8791, 0.0934], ["H", "2i", 0.1024, 0.0749, 0.0128], ["H", "2i", 0.2975, 0.6683, 0.7996], ["H", "2i", 0.2649, 0.0864, 0.8301], ["H", "2i", 0.2962, 1.0327, 0.0933], ["H", "2i", 0.3786, 0.3767, 0.5832], ["H", "2i", 0.3653, 0.0069, 0.3859], ["H", "2i", 0.3263, 0.748, 0.3162], ["H", "2i", 0.4396, 0.5495, 0.6101], ["H", "2i", 0.3711, 0.0809, 0.6414], ["H", "2i", 0.4684, 0.2469, 0.772], ["H", "2i", 0.4469, 0.3598, 0.9628], ["H", "2i", 0.4856, 0.1276, 0.4224], ["H", "2i", 0.5497, 0.411, 0.789], ["C", "2i", 0.0775, 0.8695, 0.7063], ["C", "2i", 0.1555, 0.6976, 0.7703], ["C", "2i", 0.1369, 0.5586, 0.109], ["C", "2i", 0.2382, 0.9706, 0.0412], ["C", "2i", 0.308, 0.2995, 0.2357], ["C", "2i", 0.3043, 0.3784, 0.1301], ["C", "2i", 0.389, 0.4534, 0.6486], ["C", "2i", 0.3862, 0.9551, 0.8416], ["C", "2i", 0.3917, 0.8758, 0.9455], ["C", "2i", 0.4528, 0.2933, 0.0423], ["C", "2i", 0.4692, 0.1308, 0.2475], ["C", "2i", 0.489, 0.0406, 0.3586], ["C", "2i", 0.5271, 0.334, 0.7289], ["O", "2i", 0.1856, 0.5497, 0.702], ["Br", "2i", 0.0053, 0.2868, 0.5511]], "relaxed_in": "r²SCAN+rVV10", "starting_structure": "a measured one from the Crystallography Open Database"}, "ground_state": {"method": "r²SCAN+rVV10", "program": "dft", "energy_above_hull_meV_per_atom": 152, "band_gap_eV": 4.3, "magnetic_order": "none"}, "notes_on_the_results": {"notes": ["Spin–orbit coupling doesn't change the gap in r²SCAN on this structure, and so is taken not to change HSE06's.", "The remaining notes are on the crystal's structure and ground state.", "The crystal's relaxation moved far from the starting structure.", "Its volume ends 9% smaller than in the measured structure from which it began. The calculation leaves out thermal and zero-point expansion."]}, "run_times": {"this_property": ["HSE06 single point with band energies (74 atoms, 12 k-points, bands at 8 k-points): 22 s on 32 vCPUs (AMD EPYC).", "r²SCAN single point, 2 runs (74 atoms): 10 s (18 k-points) and 15 s (75 k-points) on 16 vCPUs.", "r²SCAN single point with band energies, 2 runs (74 atoms, 18 k-points): 22 s (bands at 37 k-points) and 54 s (bands at 95 k-points) on 16 vCPUs (Intel Xeon).", "r²SCAN+SOC single point with band energies (74 atoms, 18 k-points, with a search for the band edges over many further k-points): 46 s on 16 vCPUs (Intel Xeon).", "Together these used 51 vCPU-minutes.", "Of these, the runs added for a study of the band edges with spin–orbit coupling (methods run: r²SCAN, r²SCAN+SOC) used 39 vCPU-minutes.", "A calculation may also rest on runs that weren't added for it."]}}